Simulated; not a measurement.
{"formula": "ZrNbMo", "space_group": "I4mm", "property": "Bader charges", "method": {"name": "r²SCAN, with Bader's analysis of the density", "program": "our DFT code", "known_error": "In our tests on over 100 crystals, our DFT code's and VASP's mean charges of an element differed by 0.01 e in the median, and by about 0.3 e at most, in perchlorates, where our DFT code's match a calculation with all the electrons."}, "notes": ["A Bader charge is not an oxidation state: in a salt it's usually smaller, and in an alloy it also counts how the atoms share the space.", "Our own script averages the atoms' charges, and gives any maximum of the density on a bond between two like atoms of a non-metal or metalloid to those atoms.", "Electrons between the atoms, as in an electride, count as an atom's unless the density has a maximum there."], "caution": "The crystal's structure or ground state is in some doubt; see the notes after the results.", "structure": {"cell": {"a": 3.297, "c": 10.287}, "sites": [["Zr", "2a", 0, 0, 0], ["Nb", "2a", 0, 0, 0.3081], ["Mo", "2a", 0, 0, 0.6717]], "relaxed_in": "r²SCAN", "starting_structure": "a calculated one from the Alexandria database"}, "values": {"mean_charges_e": {"Zr": 0.96, "Nb": 0.01, "Mo": -0.97}, "mean_basin_volumes_Å3": {"Zr": 16.2, "Nb": 18.7, "Mo": 21.0}}, "ground_state": {"method": "r²SCAN", "program": "our DFT code", "energy_above_hull_meV_per_atom": 67, "magnetic_order": "none"}, "notes_on_the_results": {"notes": ["The remaining notes are on the crystal's structure and ground state.", "Another structure of this formula, one built by analogy with a form of ZrVMo, in space group Imma, lies 51 meV per atom below the crystal."]}, "run_times": {"this_property": ["Our DFT code, r²SCAN single point with Bader charges (3 atoms, 4,000 k-points): 26 s on 4 vCPUs (AMD EPYC)."]}}